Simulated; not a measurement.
{"formula": "CuCdGaS3", "space_group": "Cm", "property": "point defect", "of": {"defect": "S vacancy", "site": ["S", "2a", 0.5075, 0, 0.2279]}, "method": {"name": "r²SCAN supercell at one k-point, searched from several starting structures in PBEsol, corrected for its size, and set against HSE06's band edges", "program": "VASP 6.6.1, with our DFT code for the band edges and the permittivity, and pydefect 0.10.1 for the correction", "known_error": "Seven anion vacancies' levels were 0.6 eV from measured ones on average; formation energies were 0.5 eV off for Schottky and Frenkel pairs, nearly all in halides, and a like calculation of neutral oxygen vacancies was 0.8 eV off."}, "notes": ["The remaining notes are on the crystal's structure and ground state.", "r²SCAN puts Cu's and Ag's filled d levels too high, so such a compound's gap is typically 0.6 to 1.1 eV too narrow, and can close."], "caution": "Some of these results are doubtful; see the notes after them.", "structure": {"cell": {"a": 12.859, "b": 3.847, "c": 5.548, "beta": 115.39}, "sites": [["Cu", "2a", 0, 0, 0], ["Cd", "2a", 0.3315, 0, 0.3166], ["Ga", "2a", 0.6579, 0, 0.6318], ["S", "2a", 0.1497, 0, 0.87], ["S", "2a", 0.5075, 0, 0.2279], ["S", "2a", 0.8307, 0, 0.6121]], "relaxed_in": "r²SCAN", "starting_structure": "a calculated one, made by putting other elements into a structure from the Materials Project or the Crystallography Open Database and relaxing it with the learned potential PET-OMat"}, "values": {"host_band_gap_eV": 1.42, "stable_charges": [2, 0], "transition_levels": [{"charges": "+2/0", "above_valence_band_eV": 0.15, "below_conduction_band_eV": 1.27}], "formation_energy_with_fermi_level_at_valence_band_top_eV": {"+2": 1.19, "+1": 2.14, "0": 1.48, "-1": 3.15, "-2": 4.85}, "formation_energy_with_fermi_level_in_mid_gap_eV": 1.48, "growth_for_these_energies": {"favours_the_defect": "most", "chemical_potentials_from_elements_at_0_K_eV": {"S": -1.25}, "in_equilibrium_with": ["the phases into which the crystal would decompose, in its place", "solid CuGaS₂ from the Materials Project", "solid Cu₃Ga from the Materials Project", "solid GaS from the Materials Project"]}, "opposite_growth": {"chemical_potentials_from_elements_at_0_K_eV": {"S": 0.0}, "in_equilibrium_with": ["the phases into which the crystal would decompose, in its place", "elemental S"], "adds_to_formation_energy_eV": 1.25}}, "ground_state": {"method": "r²SCAN", "program": "our DFT code", "energy_above_hull_meV_per_atom": 28, "magnetic_order": "none"}, "notes_on_the_results": {"notes": ["Charges from +2 to −2 were calculated, in a supercell of 48 atoms whose images lie 9.5 Å apart. There, at one mean-value k-point, away from Γ, VASP relaxed 16 defect structures with PBEsol, and then, with r²SCAN, the best at each charge that the defect held. A relaxation stops, often at its first step in the second functional, once it is predicted to gain under 4 meV more in the first or 8 meV in the second, and that gain is counted. One that runs out of steps may have up to 50 meV left. The size correction (after Kumagai and Oba) uses a static permittivity of 9.8 to 11.1 by axis. Of three sites it is on the one that is lowest at a charge of +2, by 0.12 and 0.23 eV in PBEsol. Its other charges were started only there, and on another site its levels may differ.", "Aligned by the mean electrostatic potential, HSE06's valence-band top lies 0.68 eV below r²SCAN's, and its conduction-band bottom 0.17 eV above r²SCAN's, whose gap is 0.57 eV with the supercell's settings. Unless it is said below, a deep level stays put while those edges move, so its depth changes by that edge's shift.", "The level (+2/0) takes more than one electron at once (negative U), and there the charge +1 lies 0.80 eV higher. No negative state was found to be stable in the gap (though the crossing (0/−1) lies only 0.25 eV inside the conduction band).", "At a charge of +2, its nearest Ga (at first 2.25 Å away) moves about 0.6 Å outwards, its 2 nearest Cu (at first 2.28 Å away) move about 0.6 Å outwards, and its nearest Cd (at first 2.51 Å away) moves about 0.65 Å outwards. At a charge of 0, its nearest Ga (at first 2.25 Å away) moves about 0.4 Å inwards, its 2 nearest Cu (at first 2.28 Å away) move about 0.55 Å outwards, and its nearest Cd (at first 2.51 Å away) moves about 0.6 Å inwards.", "At a charge of −2 it or the atoms near it can rearrange, but the best such structure that was found misses being stable by 0.54 eV where it comes nearest: one Cd atom nearby moves 1.2 Å towards the site, and then has 2 Cu at 2.71 to 2.96 Å, 3 S at 2.86 to 3.27 Å and 1 Ga at 2.99 Å.", "These energies put the crystal 28 meV per atom above its competing phases of other formulas, which is within the functional's error, so it is taken as level with them, which narrows the chemical potentials' range or fixes them.", "That near the valence-band top, and at so high a charge, (+2/0) may not lie in the gap at all, given the error of the correction for the cell's size. Not every starting structure settled in the search for a distortion that traps an electron at a charge of +2, so a lower state at a charge of +1 may have been missed.", "These further numbers aren't settled. At a charge of +1 the search for a trapped electron found one that is bound by 0.87 eV, but its level reached the gap's other edge, where this method can't follow it. The distortion that traps the electron costs 0.35 eV, so that its light would peak at 0.20 eV.", "The level (+2/0) lies inside r²SCAN's own valence band, and would leave the gap if it moved with that edge to HSE06's. Only the nearest neighbours are listed, so longer bonds may be left out."]}, "run_times": {"this_property": ["Our DFT code, r²SCAN single point (6 atoms, 64 k-points): 9 s on 4 vCPUs (AMD EPYC).", "Our DFT code, HSE06 single point with band energies (6 atoms, 135 k-points, bands at 1 k-point): 70 s on 16 vCPUs (AMD EPYC).", "Our DFT code, r²SCAN single point with band energies (6 atoms, 144 k-points, bands at 4 k-points): 10 s on 4 vCPUs (AMD EPYC).", "Our DFT code, r²SCAN DFPT Γ-point phonons, permittivity and Born charges with their ground state (6 atoms, 320 k-points, further k-points of its own for the field's response): 63 s on 16 vCPUs (AMD EPYC).", "pydefect, finite-size charge corrections, 19 runs: 2 to 4 s each on 4 vCPUs, summing to 51 s.", "Its runs, timed or not, include those on the perfect crystal, and any on an element, but not those behind its hull of competing phases."]}}